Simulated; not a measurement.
{"formula": "Mg2Co3", "space_group": "C2/m", "property": "magnetic ground state among collinear orders", "method": {"name": "r²SCAN", "program": "dft", "known_error": "On metals of V to Ni other than oxides and halides in our tests, it told rightly whether a magnet has a net moment or is an antiferromagnet in 82 of 96, made strong magnets' net moments 14% too large on average, and gave moments to 13 of 22 that have no magnetic order. Its competing phases and elements may have used any of our builds. Put on one zero, their energies agreed within 0.13 meV per atom in nine of ten, but about one magnetic run in fifty ended in another state."}, "notes": ["The moments are spins alone, and a site's is that within a sphere whose radius is about 0.4 of its atom's shortest bond.", "A label such as Mg1 counts that element's sites, in the structure's order.", "Moments that are too large can reverse the polarisation's sign, as they do in iron.", "r²SCAN puts the magnetic metals Cr, Fe and Co too low in energy beside many of their compounds, so one that has been made can seem unstable, most of all where that element is among its competing phases.", "In our tests r²SCAN made most magnetic metals' net moments too large, a few by over half. A weak moment can be several times too large, and even a large one may not be real."], "caution": "Some of these results are doubtful; see the notes after them.", "values": {"magnetic_order": "ferromagnetic", "kind_of_order_is_decided_in_this_method": true, "net_moment_μB_per_formula_unit": 4.84, "magnetisation_T": 0.82, "site_moments_μB": {"Mg1": -0.04, "Mg2": -0.08, "Mg3": -0.09, "Mg4": -0.05, "Mg5": -0.08, "Co1": 1.78, "Co2": 1.78, "Co3": 1.87, "Co4": 1.92, "Co5": 1.8, "Co6": 1.81}, "spin_polarisation_at_fermi_level_percent": -51, "list_of_orders": [{"order": "parallel spins", "energy_meV_per_magnetic_atom": 0}, {"order": "spins opposed in none of the Co3–Co6 pairs at 2.40 Å, none of the Co2–Co6 pairs at 2.42 Å, all of the Co4–Co6 pairs at 2.46 Å and none of the Co2–Co4 pairs at 2.47 Å", "energy_meV_per_magnetic_atom": 30}, {"order": "spins opposed in none of the Co3–Co6 pairs at 2.40 Å, none of the Co2–Co6 pairs at 2.42 Å, none of the Co4–Co6 pairs at 2.46 Å and all of the Co2–Co4 pairs at 2.47 Å", "energy_meV_per_magnetic_atom": 50}]}, "structure": {"cell": {"a": 18.158, "b": 4.819, "c": 8.01, "beta": 99.62}, "sites": [["Mg", "4i", 0.0252, 0, 0.6794], ["Mg", "4i", 0.283, 0, 0.5815], ["Mg", "4i", 0.2883, 0, 0.9543], ["Mg", "4i", 0.4263, 0, 0.5232], ["Mg", "4i", 0.4475, 0, 0.1204], ["Co", "2a", 0, 0, 0], ["Co", "4i", 0.1336, 0, 0.4616], ["Co", "4i", 0.1339, 0, 0.956], ["Co", "4i", 0.2102, 0, 0.2347], ["Co", "8j", 0.096, 0.2573, 0.19], ["Co", "8j", 0.1694, 0.2535, 0.7232]], "relaxed_in": "r²SCAN", "starting_structure": "a guess, made by putting other elements into another crystal's structure, and relaxing or resizing it with learned potentials"}, "ground_state": {"method": "r²SCAN", "program": "dft", "energy_above_hull_meV_per_atom": 40}, "notes_on_the_results": {"notes": ["By their coarse meshes of k-points, the list's energies can be several meV off.", "The polarisation is averaged over about 0.1 eV, and is negative since it favours the minority spin.", "This is the lowest state found from 50 collinear starts. The list's distances and energies, per Co, are from rougher runs with fewer k-points, on the structure relaxed from parallel spins. With the two compared states relaxed and with the full k-points, the best other state lies 26 meV per Co higher. The list leaves out further states, from +56 up."]}}